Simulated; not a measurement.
{"material": "Ru₂B₃ on Ge(110)", "family": "metallic compounds on silicon and germanium", "design": {"semiconductor": "Ge", "face": "(110)", "contact": "Ru2B3"}, "name": "Ru₂B₃ on Ge(110)", "semiconductor": "Ge", "semiconductor_face": "(110)", "contact": "Ru2B3", "contact_structure": "relaxed from COD 1510952", "contact_space_group": "P6_3/mmc", "spin": "none, so any magnetic order is left out", "terminating_element": null, "segregated_element": null, "method": "Periodic cells of alternating semiconductor and contact, each with two interfaces and its own orientation of the contact, which takes the strain. The learned potential PET-MAD chose each cell's endings and arrangement. Our DFT code then relaxed all but the semiconductor's middle in r²SCAN (PAW, 480 eV). A barrier joins r²SCAN's Fermi level to the bulk's HSE06 band edges through the electrostatic potential in that middle, with spin–orbit coupling in the valence edge. It and the interface energy are means of the cell's two interfaces. The interface energy is against the bulk semiconductor and the strained contact, whose strain energy is the learned potential's, at the chemical potentials given, which are in the middle of any range that is left free, and against the pure element for any added atoms. That with no reservoir has each cell at the potentials that favour it least, of those that the two crystals allow. A relaxation has settled once its forces are under 0.12 eV/Å and the next step promises under 0.03 eV, or once they are under 0.35 eV/Å and two steps have gained under 0.03 eV.", "check_against_measurements": {"summary": "This method failed its comparison with measurements on such contacts. Against published barriers of 12 compound contacts on Si and Ge, half of them sputtered nitrides and most with one reading, it was 0.30 eV off (root mean square). The difference between two contacts was 0.36 eV off, which is worse than the 0.26 eV of predicting none, and had the right sign in only 7 of 18 pairs that differ by 0.2 eV or more. Three of the nitrides, including the worst miss, had an amorphous layer at the interface, which the calculation lacks, but it fails without them too. SiGe and interface energies are unchecked. So these values are this method's, and aren't known to be a real contact's.", "properties": {}}, "known_limit": "In the comparison with measurements, six of the seven contacts on Ge whose electron barriers were calculated under 0.35 eV measure 0.49 to 0.60 eV. So a low calculated electron barrier on Ge, or a high one for holes, is probably not a real contact's.", "notes": ["with one cell, the barrier is that of the arrangement found, and another search could give a different one", "every interface is clean and at 0 K; the search lets the outer 3 to 4 Å of each crystal mix, which for a reactive metal can take up most or all of the contact, as that may be only 11 Å thick", "the search is short and can miss the lowest arrangement, and the barriers have no image lowering or band bending", "the k-mesh is shifted to leave out the zone's centre, so states at a band's very edge aren't sampled; a negative barrier means that the Fermi level lies in the band, and its size is rough", "VASP supplied the band edges' small steps from the k-mesh to the true extrema, and the spin–orbit shift"], "caution": "Some of these results are doubtful; see the notes after them.", "electron_barrier_eV": 0.27, "hole_barrier_eV": 0.38, "hse06_band_gap_eV": 0.65, "interface_energy_J_per_m2": 1.34, "interface_energy_with_no_reservoir_J_per_m2": 1.67, "values_are": "means over the cells", "cells_without_a_result": 0, "barrier_standard_error_eV": 0.14, "barrier_standard_error_is": "from the 0.14 eV by which such a contact's cells usually scatter", "chemical_potentials_against_the_elements_eV": {"Ge": 0.0, "Ru": -0.45, "B": -0.3}, "cells": [{"contact_face": "(0001)", "contact_strains_percent": [-0.4, -2.5], "area_angstrom2": 113.9, "formula": "B128Ge118Ru96", "electron_barrier_eV": 0.27, "hole_barrier_eV": 0.38, "interface_energy_J_per_m2": 1.34, "depth_of_the_deepest_atom_whose_bonding_differs_from_the_bulks_angstrom": 4.1, "k_mesh": [6, 2, 1], "largest_force_eV_per_angstrom": 0.055, "relaxation_settled": true, "thickest_mixed_layer_angstrom": 0.0, "contact_atoms": 224, "contact_atoms_over_3.6_angstrom_from_the_semiconductors": 180, "structure_from_the_learned_potential": {"lattice_angstrom": [[0.0, 5.676, 0.0], [-20.067, 0.0, 0.0], [7.831, 0.01, 41.738]], "species": ["B", "B", "B", "B", "B", "B", "B", "B", "B", "B", "B", "B", "B", "B", "B", "B", "B", "B", "B", "B", "B", "B", "B", "B", "B", "B", "B", "B", "B", "B", "B", "B", "Ru", "Ru", "Ru", "Ru", "Ru", "Ru", "Ru", "Ru", "Ru", "Ru", "Ru", "Ru", "Ru", "Ru", "Ru", "Ru", "Ge", "Ge", "Ge", "Ge", "Ge", "Ge", "Ge", "Ge", "Ge", "Ge", "Ge", "Ge", "Ge", "Ge", "Ge", "Ge", "Ge", "Ge", "Ge", "Ge", "Ge", "Ge", "Ge", "Ge", "Ge", "Ge", "Ge", "Ge", "Ge", "Ge", "Ge", "Ge", "Ge", "Ge", "Ge", "Ge", "Ge", "Ge", "Ge", "Ge", "Ge", "Ge", "Ge", "Ge", "Ge", "Ge", "Ge", "Ge", "Ge", "Ge", "Ge", "Ge", "Ge", "Ge", "Ge", "Ge", "Ge", "Ge", "Ge", "Ge", "Ge", "Ge", "Ge", "Ge", "Ge", "Ge", "Ge", "Ge", "Ge", "Ge", "Ge", "Ge", "Ge", "Ge", "Ge", "Ge", "Ge", "Ge", "Ge", "Ge", "Ge", "Ge", "Ge", "Ge", "Ge", "Ge", "Ge", "Ge", "Ge", "Ge", "Ge", "Ge", "Ge", "Ge", "Ge", "Ge", "Ge", "Ge", "Ge", "Ge", "Ge", "Ge", "Ge", "Ge", "Ge", "Ge", "Ge", "Ge", "Ge", "Ge", "Ge", "Ge", "Ge", "Ge", "Ge", "Ge", "Ge", "Ge", "Ru", "Ru", "Ru", "Ru", "Ru", "Ru", "Ru", "Ru", "Ru", "Ru", "Ru", "Ru", "Ru", "Ru", "Ru", "Ru", "B", "B", "B", "B", "B", "B", "B", "B", "B", "B", "B", "B", "B", "B", "B", "B", "B", "B", "B", "B", "B", "B", "B", "B", "B", "B", "B", "B", "B", "B", "B", "B", "Ru", "Ru", "Ru", "Ru", "Ru", "Ru", "Ru", "Ru", "Ru", "Ru", "Ru", "Ru", "Ru", "Ru", "Ru", "Ru", "B", "B", "B", "B", "B", "B", "B", "B", "B", "B", "B", "B", "B", "B", "B", "B", "Ru", "Ru", "Ru", "Ru", "Ru", "Ru", "Ru", "Ru", "Ru", "Ru", "Ru", "Ru", "Ru", "Ru", "Ru", "Ru", "B", "B", "B", "B", "B", "B", "B", "B", "B", "B", "B", "B", "B", "B", "B", "B", "B", "B", "B", "B", "B", "B", "B", "B", "B", "B", "B", "B", "B", "B", "B", "B", "Ru", "Ru", "Ru", "Ru", "Ru", "Ru", "Ru", "Ru", "Ru", "Ru", "Ru", "Ru", "Ru", "Ru", "Ru", "Ru", "B", "B", "B", "B", "B", "B", "B", "B", "B", "B", "B", "B", "B", "B", "B", "B", "Ru", "Ru", "Ru", "Ru", "Ru", "Ru", "Ru", "Ru", "Ru", "Ru", "Ru", "Ru", "Ru", "Ru", "Ru", "Ru"], "cartesian_positions_angstrom": [[-19.638, 0.178, -14.839], [-19.628, 3.019, -14.863], [-7.111, 4.469, -14.843], [-12.118, 4.445, -14.742], [-4.586, 0.187, -14.891], [-4.592, 3.024, -14.882], [-14.62, 3.036, -14.75], [-7.098, 1.616, -14.816], [-2.069, 4.454, -14.882], [-14.618, 0.192, -14.756], [-9.618, 3.036, -14.763], [-9.614, 0.201, -14.77], [-17.126, 1.599, -14.805], [-2.069, 1.604, -14.871], [-12.111, 1.618, -14.74], [-17.121, 4.437, -14.797], [-18.801, 1.578, -14.034], [-18.793, 4.444, -14.032], [-13.772, 1.618, -13.953], [-6.256, 3.053, -14.047], [-11.268, 0.19, -13.944], [-3.727, 4.435, -14.106], [-1.22, 0.184, -14.052], [-1.229, 3.028, -14.078], [-8.754, 1.624, -13.971], [-13.766, 4.454, -13.932], [-3.727, 1.603, -14.084], [-8.789, 4.443, -13.992], [-11.273, 3.045, -13.932], [-6.216, 0.202, -14.051], [-16.274, 3.0, -13.98], [-16.277, 0.191, -13.98], [-12.11, 4.488, -12.606], [-19.641, 0.156, -12.69], [-9.615, 3.002, -12.631], [-19.613, 3.019, -12.73], [-7.129, 4.517, -12.719], [-9.573, 0.216, -12.635], [-4.536, 0.171, -12.76], [-7.062, 1.618, -12.69], [-14.644, 3.038, -12.582], [-14.657, 0.198, -12.6], [-17.207, 1.591, -12.66], [-12.122, 1.619, -12.597], [-4.579, 3.022, -12.724], [-2.092, 4.451, -12.746], [-2.064, 1.613, -12.748], [-17.142, 4.428, -12.626], [-3.762, 4.438, -10.71], [-6.418, 3.262, -10.803], [-13.855, 1.707, -10.534], [-15.365, 4.527, -10.583], [-17.71, 0.25, -10.475], [-0.154, -0.16, -10.103], [-8.181, 5.403, -10.415], [-18.125, 2.881, -10.672], [-4.116, 1.449, -10.686], [-1.066, 3.25, -10.805], [-10.218, 1.817, -10.445], [-11.859, 5.54, -10.361], [-1.975, 1.379, -9.564], [-6.277, 1.147, -9.541], [-13.991, 2.691, -8.157], [-8.211, 4.31, -8.099], [-10.123, 2.781, -8.109], [-4.068, 4.297, -8.158], [-12.076, 4.304, -8.127], [-15.921, 4.229, -8.127], [-6.156, 2.96, -7.89], [-19.994, 4.288, -7.964], [-18.0, 2.881, -8.145], [-2.013, 3.001, -7.772], [-14.047, 1.419, -6.02], [-10.033, 1.419, -6.02], [-6.02, 1.419, -6.02], [-2.007, 1.419, -6.02], [-18.06, 1.419, -6.02], [-12.04, 0.0, -6.02], [-8.027, 0.0, -6.02], [-4.013, 0.0, -6.02], [0.0, 0.0, -6.02], [-16.053, 0.0, -6.02], [-12.04, 4.257, -4.013], [-8.027, 4.257, -4.013], [-4.013, 4.257, -4.013], [0.0, 4.257, -4.013], [-16.053, 4.257, -4.013], [-10.033, 2.838, -4.013], [-6.02, 2.838, -4.013], [-2.007, 2.838, -4.013], [-18.06, 2.838, -4.013], [-14.047, 2.838, -4.013], [-10.033, 1.419, -2.007], [-6.02, 1.419, -2.007], [-2.007, 1.419, -2.007], [-18.06, 1.419, -2.007], [-14.047, 1.419, -2.007], [-8.027, 0.0, -2.007], [-4.013, 0.0, -2.007], [0.0, 0.0, -2.007], [-16.053, 0.0, -2.007], [-12.04, 0.0, -2.007], [-8.027, 4.257, 0.0], [-4.013, 4.257, 0.0], [0.0, 4.257, 0.0], [-16.053, 4.257, 0.0], [-12.04, 4.257, 0.0], [-6.02, 2.838, 0.0], [-2.007, 2.838, 0.0], [-18.06, 2.838, 0.0], [-14.047, 2.838, 0.0], [-10.033, 2.838, 0.0], [-6.02, 1.419, 2.007], [-2.007, 1.419, 2.007], [-18.06, 1.419, 2.007], [-14.047, 1.419, 2.007], [-10.033, 1.419, 2.007], [-4.013, 0.0, 2.007], [0.0, 0.0, 2.007], [-16.053, 0.0, 2.007], [-12.04, 0.0, 2.007], [-8.027, 0.0, 2.007], [-4.013, 4.257, 4.013], [0.0, 4.257, 4.013], [-16.053, 4.257, 4.013], [-12.04, 4.257, 4.013], [-8.027, 4.257, 4.013], [-2.007, 2.838, 4.013], [-18.06, 2.838, 4.013], [-14.047, 2.838, 4.013], [-10.033, 2.838, 4.013], [-6.02, 2.838, 4.013], [-2.007, 1.419, 6.02], [-18.06, 1.419, 6.02], [-14.047, 1.419, 6.02], [-10.033, 1.419, 6.02], [-6.02, 1.419, 6.02], [0.0, 0.0, 6.02], [-16.053, 0.0, 6.02], [-12.04, 0.0, 6.02], [-8.027, 0.0, 6.02], [-4.013, 0.0, 6.02], [-6.008, 2.992, 7.78], [-10.087, 2.881, 8.148], [-1.869, 2.953, 7.889], [-8.093, 4.283, 7.955], [-12.168, 4.224, 8.127], [-17.97, 2.78, 8.112], [-16.016, 4.3, 8.126], [-19.884, 4.306, 8.098], [-3.956, 4.291, 8.156], [-14.1, 2.69, 8.156], [-1.738, 1.164, 9.562], [-6.072, 1.402, 9.596], [-7.908, 5.543, 10.071], [-16.235, 5.544, 10.36], [-3.918, 1.444, 10.687], [-17.876, 1.816, 10.444], [0.153, -0.28, 10.415], [-6.978, 3.296, 10.797], [-9.958, 2.892, 10.673], [-10.399, 0.271, 10.478], [-12.726, 4.53, 10.581], [-14.242, 1.71, 10.53], [-1.629, 3.282, 10.806], [-4.268, 4.443, 10.704], [-3.445, 3.026, 12.726], [-10.946, 4.43, 12.633], [-15.967, 1.623, 12.598], [-13.433, 0.2, 12.6], [-13.446, 3.04, 12.583], [-5.928, 4.452, 12.752], [-5.956, 1.618, 12.747], [-10.879, 1.594, 12.664], [-0.894, 4.519, 12.722], [-0.96, 1.623, 12.685], [-18.512, 0.216, 12.634], [-3.481, 0.172, 12.764], [-8.441, 0.158, 12.694], [-18.474, 3.007, 12.633], [-8.47, 3.022, 12.738], [-15.978, 4.49, 12.609], [-11.81, 0.195, 13.981], [-19.297, 4.445, 13.993], [-1.802, 0.208, 14.053], [-4.294, 1.606, 14.084], [-16.814, 3.049, 13.934], [-11.814, 3.004, 13.982], [-14.32, 4.456, 13.934], [-19.334, 1.627, 13.97], [-1.764, 3.056, 14.048], [-16.82, 0.193, 13.946], [-6.798, 0.189, 14.053], [-4.293, 4.44, 14.109], [-14.316, 1.619, 13.95], [-6.791, 3.032, 14.082], [-9.295, 4.448, 14.035], [-9.284, 1.58, 14.038], [-15.976, 1.621, 14.742], [-10.966, 4.44, 14.801], [-3.428, 3.027, 14.885], [-18.469, 3.038, 14.766], [-18.473, 0.204, 14.77], [-5.951, 1.608, 14.873], [-13.468, 0.194, 14.756], [-10.96, 1.601, 14.809], [-0.92, 1.621, 14.815], [-13.467, 3.037, 14.752], [-15.969, 4.448, 14.744], [-0.908, 4.471, 14.846], [-3.433, 0.191, 14.894], [-5.95, 4.456, 14.887], [-8.447, 0.181, 14.842], [-8.458, 3.021, 14.869], [-14.312, 1.615, 16.171], [-14.31, 4.452, 16.172], [-11.811, 0.187, 16.201], [-9.301, 1.602, 16.248], [-11.81, 3.026, 16.201], [-9.304, 4.446, 16.244], [-6.791, 0.193, 16.273], [-4.277, 1.612, 16.281], [-6.789, 3.028, 16.278], [-4.274, 4.448, 16.292], [-1.756, 0.204, 16.26], [-19.314, 1.62, 16.197], [-1.753, 3.037, 16.25], [-19.307, 4.458, 16.212], [-16.81, 0.198, 16.171], [-16.811, 3.034, 16.176], [-15.978, 1.617, 17.594], [-15.978, 4.456, 17.594], [-13.477, 0.196, 17.602], [-10.97, 1.611, 17.634], [-13.476, 3.035, 17.601], [-10.971, 4.448, 17.633], [-8.459, 0.191, 17.67], [-5.946, 1.614, 17.691], [-8.461, 3.03, 17.67], [-5.946, 4.453, 17.693], [-3.43, 0.198, 17.689], [-0.916, 1.622, 17.652], [-3.428, 3.034, 17.688], [-0.916, 4.46, 17.655], [-18.479, 0.204, 17.613], [-18.479, 3.037, 17.615], [-14.312, 1.616, 19.024], [-14.313, 4.454, 19.025], [-11.804, 0.194, 19.047], [-9.293, 1.612, 19.082], [-11.804, 3.032, 19.048], [-9.294, 4.45, 19.082], [-6.783, 0.196, 19.107], [-4.274, 1.617, 19.112], [-6.784, 3.033, 19.108], [-4.274, 4.454, 19.115], [-1.765, 0.201, 19.092], [-19.326, 1.62, 19.052], [-1.765, 3.038, 19.088], [-19.325, 4.458, 19.056], [-16.82, 0.2, 19.027], [-16.82, 3.037, 19.028], [-15.98, 1.618, 20.438], [-15.981, 4.456, 20.437], [-13.472, 0.198, 20.443], [-10.962, 1.614, 20.469], [-13.472, 3.035, 20.443], [-10.962, 4.452, 20.469], [-8.451, 0.195, 20.501], [-5.941, 1.616, 20.521], [-8.452, 3.033, 20.501], [-5.941, 4.454, 20.522], [-3.433, 0.199, 20.519], [-0.926, 1.62, 20.492], [-3.433, 3.037, 20.518], [-0.926, 4.458, 20.491], [-18.487, 0.201, 20.457], [-18.487, 3.039, 20.459], [-14.321, 1.616, 21.22], [-14.321, 4.454, 21.22], [-11.812, 0.195, 21.24], [-9.301, 1.614, 21.272], [-11.812, 3.033, 21.24], [-9.301, 4.452, 21.272], [-6.791, 0.197, 21.298], [-4.282, 1.618, 21.303], [-6.791, 3.035, 21.298], [-4.282, 4.456, 21.304], [-1.775, 0.201, 21.284], [-19.336, 1.62, 21.249], [-1.775, 3.039, 21.282], [-19.336, 4.458, 21.25], [-16.829, 0.199, 21.222], [-16.83, 3.037, 21.223], [-15.988, 1.617, 22.628], [-15.988, 4.455, 22.626], [-13.479, 0.196, 22.634], [-10.969, 1.613, 22.659], [-13.479, 3.034, 22.633], [-10.969, 4.451, 22.659], [-8.459, 0.195, 22.694], [-5.95, 1.616, 22.716], [-8.459, 3.032, 22.693], [-5.95, 4.454, 22.715], [-3.442, 0.2, 22.714], [-0.936, 1.62, 22.688], [-3.442, 3.037, 22.712], [-0.937, 4.458, 22.685], [-18.497, 0.201, 22.648], [-18.497, 3.038, 22.652], [-14.311, 1.618, 24.048], [-14.312, 4.456, 24.047], [-11.799, 0.195, 24.07], [-9.289, 1.615, 24.106], [-11.798, 3.034, 24.07], [-9.288, 4.452, 24.106], [-6.781, 0.2, 24.137], [-4.28, 1.621, 24.145], [-6.782, 3.039, 24.137], [-4.28, 4.459, 24.144], [-1.778, 0.207, 24.125], [-19.341, 1.625, 24.085], [-1.778, 3.04, 24.124], [-19.341, 4.463, 24.084], [-16.827, 0.201, 24.05], [-16.829, 3.037, 24.051], [-15.981, 1.616, 25.46], [-15.984, 4.452, 25.451], [-13.466, 0.198, 25.47], [-10.957, 1.607, 25.496], [-13.469, 3.033, 25.467], [-10.955, 4.451, 25.5], [-8.448, 0.192, 25.541], [-5.947, 1.62, 25.57], [-8.449, 3.031, 25.541], [-5.949, 4.457, 25.57], [-3.449, 0.203, 25.571], [-0.944, 1.624, 25.545], [-3.448, 3.039, 25.566], [-0.952, 4.463, 25.531], [-18.503, 0.207, 25.483], [-18.506, 3.042, 25.493]]}, "structure_relaxed_in_r2scan": {"lattice_angstrom": [[0.0, 5.676, 0.0], [-20.067, 0.0, 0.0], [7.869, 0.007, 41.52]], "species": ["B", "B", "B", "B", "B", "B", "B", "B", "B", "B", "B", "B", "B", "B", "B", "B", "B", "B", "B", "B", "B", "B", "B", "B", "B", "B", "B", "B", "B", "B", "B", "B", "Ru", "Ru", "Ru", "Ru", "Ru", "Ru", "Ru", "Ru", "Ru", "Ru", "Ru", "Ru", "Ru", "Ru", "Ru", "Ru", "Ge", "Ge", "Ge", "Ge", "Ge", "Ge", "Ge", "Ge", "Ge", "Ge", "Ge", "Ge", "Ge", "Ge", "Ge", "Ge", "Ge", "Ge", "Ge", "Ge", "Ge", "Ge", "Ge", "Ge", "Ge", "Ge", "Ge", "Ge", "Ge", "Ge", "Ge", "Ge", "Ge", "Ge", "Ge", "Ge", "Ge", "Ge", "Ge", "Ge", "Ge", "Ge", "Ge", "Ge", "Ge", "Ge", "Ge", "Ge", "Ge", "Ge", "Ge", "Ge", "Ge", "Ge", "Ge", "Ge", "Ge", "Ge", "Ge", "Ge", "Ge", "Ge", "Ge", "Ge", "Ge", "Ge", "Ge", "Ge", "Ge", "Ge", "Ge", "Ge", "Ge", "Ge", "Ge", "Ge", "Ge", "Ge", "Ge", "Ge", "Ge", "Ge", "Ge", "Ge", "Ge", "Ge", "Ge", "Ge", "Ge", "Ge", "Ge", "Ge", "Ge", "Ge", "Ge", "Ge", "Ge", "Ge", "Ge", "Ge", "Ge", "Ge", "Ge", "Ge", "Ge", "Ge", "Ge", "Ge", "Ge", "Ge", "Ge", "Ge", "Ge", "Ge", "Ge", "Ge", "Ge", "Ge", "Ru", "Ru", "Ru", "Ru", "Ru", "Ru", "Ru", "Ru", "Ru", "Ru", "Ru", "Ru", "Ru", "Ru", "Ru", "Ru", "B", "B", "B", "B", "B", "B", "B", "B", "B", "B", "B", "B", "B", "B", "B", "B", "B", "B", "B", "B", "B", "B", "B", "B", "B", "B", "B", "B", "B", "B", "B", "B", "Ru", "Ru", "Ru", "Ru", "Ru", "Ru", "Ru", "Ru", "Ru", "Ru", "Ru", "Ru", "Ru", "Ru", "Ru", "Ru", "B", "B", "B", "B", "B", "B", "B", "B", "B", "B", "B", "B", "B", "B", "B", "B", "Ru", "Ru", "Ru", "Ru", "Ru", "Ru", "Ru", "Ru", "Ru", "Ru", "Ru", "Ru", "Ru", "Ru", "Ru", "Ru", "B", "B", "B", "B", "B", "B", "B", "B", "B", "B", "B", "B", "B", "B", "B", "B", "B", "B", "B", "B", "B", "B", "B", "B", "B", "B", "B", "B", "B", "B", "B", "B", "Ru", "Ru", "Ru", "Ru", "Ru", "Ru", "Ru", "Ru", "Ru", "Ru", "Ru", "Ru", "Ru", "Ru", "Ru", "Ru", "B", "B", "B", "B", "B", "B", "B", "B", "B", "B", "B", "B", "B", "B", "B", "B", "Ru", "Ru", "Ru", "Ru", "Ru", "Ru", "Ru", "Ru", "Ru", "Ru", "Ru", "Ru", "Ru", "Ru", "Ru", "Ru"], "cartesian_positions_angstrom": [[-19.669, 0.175, -14.72], [-19.656, 3.015, -14.758], [-7.149, 4.458, -14.718], [-12.149, 4.438, -14.677], [-4.624, 0.186, -14.756], [-4.632, 3.013, -14.719], [-14.643, 3.039, -14.662], [-7.133, 1.614, -14.68], [-2.103, 4.452, -14.752], [-14.635, 0.19, -14.661], [-9.656, 3.03, -14.682], [-9.645, 0.2, -14.67], [-17.146, 1.603, -14.716], [-2.098, 1.61, -14.717], [-12.151, 1.609, -14.644], [-17.144, 4.442, -14.696], [-18.823, 1.57, -13.941], [-18.815, 4.447, -13.934], [-13.81, 1.622, -13.866], [-6.307, 3.042, -13.892], [-11.307, 0.185, -13.877], [-3.772, 4.43, -13.972], [-1.251, 0.196, -13.927], [-1.257, 3.026, -13.944], [-8.795, 1.63, -13.867], [-13.788, 4.455, -13.864], [-3.749, 1.599, -13.931], [-8.846, 4.43, -13.899], [-11.324, 3.03, -13.864], [-6.261, 0.197, -13.933], [-16.297, 3.014, -13.902], [-16.292, 0.195, -13.894], [-12.108, 4.478, -12.544], [-19.652, 0.154, -12.562], [-9.686, 2.999, -12.539], [-19.606, 3.014, -12.626], [-7.213, 4.55, -12.583], [-9.627, 0.22, -12.509], [-4.578, 0.156, -12.626], [-7.122, 1.577, -12.526], [-14.662, 3.064, -12.494], [-14.654, 0.186, -12.492], [-17.22, 1.605, -12.575], [-12.147, 1.592, -12.475], [-4.612, 3.017, -12.552], [-2.118, 4.482, -12.621], [-2.062, 1.622, -12.567], [-17.15, 4.444, -12.516], [-3.759, 4.471, -10.677], [-6.449, 3.241, -10.766], [-13.917, 1.706, -10.536], [-15.38, 4.516, -10.551], [-17.663, 0.284, -10.403], [-0.061, -0.108, -9.96], [-8.238, 5.346, -10.37], [-18.081, 2.892, -10.637], [-4.132, 1.462, -10.607], [-1.01, 3.379, -10.755], [-10.286, 1.875, -10.419], [-11.753, 5.486, -10.363], [-1.916, 1.392, -9.664], [-6.307, 1.058, -9.547], [-13.959, 2.675, -8.138], [-8.212, 4.284, -8.065], [-10.126, 2.771, -8.082], [-4.072, 4.276, -8.143], [-12.064, 4.318, -8.103], [-15.894, 4.196, -8.087], [-6.169, 2.952, -7.92], [-19.977, 4.245, -7.915], [-17.971, 2.871, -8.121], [-2.007, 2.98, -7.816], [-14.047, 1.419, -6.02], [-10.033, 1.419, -6.02], [-6.02, 1.419, -6.02], [-2.007, 1.419, -6.02], [-18.06, 1.419, -6.02], [-12.04, 0.0, -6.02], [-8.027, 0.0, -6.02], [-4.013, 0.0, -6.02], [0.0, 0.0, -6.02], [-16.053, 0.0, -6.02], [-12.04, 4.257, -4.013], [-8.027, 4.257, -4.013], [-4.013, 4.257, -4.013], [0.0, 4.257, -4.013], [-16.053, 4.257, -4.013], [-10.033, 2.838, -4.013], [-6.02, 2.838, -4.013], [-2.007, 2.838, -4.013], [-18.06, 2.838, -4.013], [-14.047, 2.838, -4.013], [-10.033, 1.419, -2.007], [-6.02, 1.419, -2.007], [-2.007, 1.419, -2.007], [-18.06, 1.419, -2.007], [-14.047, 1.419, -2.007], [-8.027, 0.0, -2.007], [-4.013, 0.0, -2.007], [0.0, 0.0, -2.007], [-16.053, 0.0, -2.007], [-12.04, 0.0, -2.007], [-8.027, 4.257, 0.0], [-4.013, 4.257, 0.0], [0.0, 4.257, 0.0], [-16.053, 4.257, 0.0], [-12.04, 4.257, 0.0], [-6.02, 2.838, 0.0], [-2.007, 2.838, 0.0], [-18.06, 2.838, 0.0], [-14.047, 2.838, 0.0], [-10.033, 2.838, 0.0], [-6.02, 1.419, 2.007], [-2.007, 1.419, 2.007], [-18.06, 1.419, 2.007], [-14.047, 1.419, 2.007], [-10.033, 1.419, 2.007], [-4.013, 0.0, 2.007], [0.0, 0.0, 2.007], [-16.053, 0.0, 2.007], [-12.04, 0.0, 2.007], [-8.027, 0.0, 2.007], [-4.013, 4.257, 4.013], [0.0, 4.257, 4.013], [-16.053, 4.257, 4.013], [-12.04, 4.257, 4.013], [-8.027, 4.257, 4.013], [-2.007, 2.838, 4.013], [-18.06, 2.838, 4.013], [-14.047, 2.838, 4.013], [-10.033, 2.838, 4.013], [-6.02, 2.838, 4.013], [-2.007, 1.419, 6.02], [-18.06, 1.419, 6.02], [-14.047, 1.419, 6.02], [-10.033, 1.419, 6.02], [-6.02, 1.419, 6.02], [0.0, 0.0, 6.02], [-16.053, 0.0, 6.02], [-12.04, 0.0, 6.02], [-8.027, 0.0, 6.02], [-4.013, 0.0, 6.02], [-6.024, 2.973, 7.832], [-10.123, 2.872, 8.15], [-1.869, 2.952, 7.921], [-8.118, 4.253, 7.927], [-12.204, 4.199, 8.115], [-17.978, 2.77, 8.107], [-16.036, 4.323, 8.126], [-19.894, 4.292, 8.089], [-3.964, 4.28, 8.167], [-14.14, 2.673, 8.159], [-1.749, 1.093, 9.57], [-6.137, 1.434, 9.718], [-7.985, 5.589, 9.971], [-16.346, 5.49, 10.408], [-3.914, 1.464, 10.663], [-17.825, 1.875, 10.464], [0.17, -0.306, 10.407], [-7.041, 3.426, 10.8], [-10.012, 2.904, 10.689], [-10.442, 0.296, 10.455], [-12.72, 4.521, 10.597], [-14.189, 1.712, 10.584], [-1.589, 3.244, 10.83], [-4.282, 4.473, 10.73], [-3.43, 3.022, 12.614], [-10.953, 4.451, 12.573], [-15.957, 1.6, 12.536], [-13.449, 0.19, 12.55], [-13.444, 3.069, 12.551], [-5.921, 4.484, 12.689], [-5.981, 1.63, 12.634], [-10.878, 1.614, 12.633], [-0.826, 4.56, 12.643], [-0.914, 1.582, 12.592], [-18.481, 0.226, 12.57], [-3.464, 0.162, 12.688], [-8.448, 0.161, 12.621], [-18.418, 3.003, 12.597], [-8.489, 3.021, 12.689], [-15.996, 4.486, 12.6], [-11.812, 0.202, 13.951], [-19.26, 4.436, 13.958], [-1.78, 0.203, 13.996], [-4.291, 1.605, 13.995], [-16.781, 3.038, 13.924], [-11.808, 3.021, 13.959], [-14.317, 4.461, 13.922], [-19.308, 1.636, 13.93], [-1.734, 3.05, 13.954], [-16.799, 0.193, 13.935], [-6.787, 0.201, 13.992], [-4.266, 4.437, 14.038], [-14.294, 1.628, 13.924], [-6.78, 3.032, 14.012], [-9.289, 4.452, 13.994], [-9.28, 1.578, 14.002], [-15.955, 1.616, 14.705], [-10.962, 4.448, 14.755], [-3.408, 3.02, 14.783], [-18.449, 3.037, 14.743], [-18.461, 0.206, 14.731], [-5.942, 1.615, 14.783], [-13.47, 0.197, 14.72], [-10.959, 1.61, 14.775], [-0.907, 1.621, 14.743], [-13.462, 3.046, 14.72], [-15.957, 4.446, 14.737], [-0.89, 4.465, 14.779], [-3.417, 0.192, 14.819], [-5.934, 4.458, 14.82], [-8.436, 0.181, 14.781], [-8.449, 3.021, 14.822], [-14.299, 1.619, 16.131], [-14.299, 4.455, 16.141], [-11.805, 0.191, 16.15], [-9.29, 1.602, 16.186], [-11.798, 3.033, 16.157], [-9.288, 4.449, 16.179], [-6.773, 0.198, 16.195], [-4.262, 1.614, 16.187], [-6.77, 3.03, 16.197], [-4.25, 4.445, 16.201], [-1.74, 0.204, 16.181], [-19.302, 1.62, 16.137], [-1.741, 3.034, 16.162], [-19.294, 4.458, 16.155], [-16.793, 0.198, 16.133], [-16.795, 3.03, 16.14], [-15.974, 1.614, 17.563], [-15.977, 4.452, 17.561], [-13.48, 0.198, 17.562], [-10.974, 1.611, 17.579], [-13.476, 3.034, 17.562], [-10.969, 4.45, 17.58], [-8.454, 0.189, 17.601], [-5.942, 1.613, 17.61], [-8.458, 3.028, 17.598], [-5.94, 4.454, 17.609], [-3.427, 0.197, 17.606], [-0.917, 1.62, 17.588], [-3.424, 3.029, 17.604], [-0.918, 4.456, 17.587], [-18.477, 0.202, 17.572], [-18.478, 3.036, 17.572], [-14.299, 1.616, 18.977], [-14.299, 4.452, 18.978], [-11.794, 0.194, 18.987], [-9.283, 1.611, 19.006], [-11.794, 3.032, 18.989], [-9.284, 4.449, 19.004], [-6.77, 0.195, 19.016], [-4.259, 1.615, 19.016], [-6.771, 3.034, 19.016], [-4.258, 4.452, 19.018], [-1.749, 0.199, 19.007], [-19.311, 1.618, 18.985], [-1.75, 3.037, 19.002], [-19.31, 4.456, 18.989], [-16.804, 0.197, 18.976], [-16.805, 3.034, 18.978], [-15.97, 1.615, 20.386], [-15.97, 4.453, 20.385], [-13.463, 0.195, 20.386], [-10.953, 1.612, 20.397], [-13.462, 3.034, 20.387], [-10.953, 4.45, 20.398], [-8.442, 0.193, 20.412], [-5.933, 1.615, 20.421], [-8.443, 3.03, 20.411], [-5.932, 4.452, 20.422], [-3.424, 0.196, 20.422], [-0.917, 1.618, 20.412], [-3.424, 3.034, 20.421], [-0.916, 4.456, 20.41], [-18.476, 0.199, 20.393], [-18.477, 3.037, 20.395], [-14.307, 1.615, 21.166], [-14.308, 4.452, 21.165], [-11.798, 0.193, 21.174], [-9.287, 1.612, 21.19], [-11.797, 3.03, 21.175], [-9.287, 4.45, 21.189], [-6.777, 0.195, 21.201], [-4.27, 1.615, 21.202], [-6.778, 3.034, 21.2], [-4.269, 4.453, 21.203], [-1.763, 0.199, 21.194], [-19.322, 1.618, 21.176], [-1.762, 3.037, 21.193], [-19.323, 4.456, 21.177], [-16.815, 0.196, 21.166], [-16.815, 3.034, 21.167], [-15.98, 1.615, 22.572], [-15.981, 4.452, 22.57], [-13.469, 0.195, 22.57], [-10.957, 1.611, 22.581], [-13.468, 3.034, 22.571], [-10.956, 4.449, 22.582], [-8.446, 0.194, 22.598], [-5.94, 1.616, 22.609], [-8.446, 3.032, 22.596], [-5.94, 4.453, 22.608], [-3.435, 0.197, 22.61], [-0.928, 1.618, 22.601], [-3.434, 3.034, 22.608], [-0.928, 4.456, 22.598], [-18.489, 0.199, 22.58], [-18.489, 3.037, 22.585], [-14.296, 1.613, 23.978], [-14.298, 4.455, 23.979], [-11.786, 0.19, 23.985], [-9.266, 1.611, 24.005], [-11.782, 3.028, 23.988], [-9.27, 4.45, 24.004], [-6.758, 0.199, 24.022], [-4.264, 1.614, 24.022], [-6.762, 3.034, 24.022], [-4.261, 4.452, 24.024], [-1.761, 0.203, 24.014], [-19.321, 1.62, 23.998], [-1.76, 3.036, 24.014], [-19.32, 4.456, 23.999], [-16.811, 0.197, 23.982], [-16.815, 3.029, 23.983], [-15.975, 1.615, 25.399], [-15.986, 4.446, 25.387], [-13.465, 0.198, 25.392], [-10.948, 1.603, 25.398], [-13.468, 3.031, 25.39], [-10.95, 4.45, 25.404], [-8.432, 0.191, 25.431], [-5.938, 1.619, 25.451], [-8.439, 3.033, 25.425], [-5.938, 4.455, 25.441], [-3.444, 0.198, 25.45], [-0.935, 1.621, 25.446], [-3.442, 3.029, 25.442], [-0.942, 4.459, 25.428], [-18.497, 0.205, 25.403], [-18.497, 3.034, 25.423]]}}], "notes_on_the_results": {"notes": ["at electron barriers under 0.28 eV the Fermi level is inside r²SCAN's own conduction band, whose electrons may hold the barrier up", "the search could add or remove atoms at the chemical potentials given, as if from a reservoir, and the interface energy includes what that gained; had the two crystals been their only source, with pure elements left over, the same cells would give 1.67 J/m², or less if those elements reacted in turn"]}, "run_times": ["structure search with the learned potential PET-MAD, 3 runs (227 to 345 atoms): 2,219 to 2,685 s each on 16 vCPUs (AMD EPYC).", "r²SCAN relaxation in our DFT code (342 atoms): 987 s on 60 vCPUs (AMD EPYC).", "r²SCAN single point in our DFT code (342 atoms): 1,813 s on 60 vCPUs (AMD EPYC)."]}